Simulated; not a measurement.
{"reaction": "BF3(NH3) → BF3 + NH3", "what": "Loss of NH3 from amminetrifluoroboron as a neutral molecule, in the gas", "ligands": {"NH3": "ammine"}, "about": "Each species is calculated as one uncharged molecule in vacuum, in its lowest form found, whatever its form in a real solid, liquid or vapour. Molecules are chosen to fill series, and some have never been made.", "series": ["Loss of NH3 from MF3(NH3) as a neutral molecule, in the gas", "Loss of L from BF3L as a neutral molecule, in the gas", "Loss of NH3 from B(NH3)Z3 as a neutral molecule, in the gas"], "method": {"program": "The DFT code, in Gaussian basis sets, with all electrons and scalar relativity (X2C).", "structures": "Shapes, conformers and spins were searched with the learned potential OrbMol-v2. The lowest few of each spin were then relaxed in PBE0-D3(BJ), which also gave the harmonic vibrations. That used x2c-TZVPPall on C and H, and the energies' basis on other atoms.", "energies": "Single points on those structures, each with a search for lower electronic states, in x2c-TZVPPall (quadruple zeta from K on) with added diffuse functions, and with no counterpoise correction. Open shells are unrestricted, and so is a singlet where that lowers it. Each species has the spin that is lowest in ωB97M-V, which is the main method. ωB97M(2) is a double hybrid.", "CCSD(T)": "On restricted Hartree–Fock orbitals, in x2c-TZVPPall, plus MP2's change on going to x2c-QZVPPall with added diffuse functions. Hf to Hg instead have cc-pwCVTZ-PP and cc-pwCVQZ-PP, with core potentials. The valence is correlated, with any shells just under it, and the rest is frozen. It isn't extrapolated to a complete basis.", "thermal_terms": "An ideal gas at 1 bar, of rigid rotors with PBE0-D3(BJ)'s unscaled harmonic vibrations. The entropy of modes under about 100 cm⁻¹ is damped by Grimme's formula. Only one conformer counts, so entropies and free energies of floppy molecules are rough. All the methods share these terms, and the spin–orbit shift.", "charges_and_bond_orders": "Intrinsic charges and spin populations come from the DFT code's own form of intrinsic atomic orbitals, and bond orders are Wiberg–Mayer indices in similar orbitals.", "spin_orbit_coupling": "Only degenerate radicals' first-order lowering is counted, from their PBE0 orbitals, or for a free atom from the DFT code's built-in PBE atom."}, "check_against_measurements": "On 25 measured binding enthalpies of neutral ligands (mostly CO on transition metals, and amines and ethers on group 13), ωB97M-V is off by a mean of 13 kJ/mol (12%), and misses the marks that were set beforehand. Its changes between like molecules are 52% off, and 23 of the 27 clear ones have the right sign. The other methods' mean errors are PBE0-D3(BJ) 14% (a miss), r²SCAN-D4 17% (a miss), ωB97M(2) 27% (a miss), CCSD(T) 9.9% on 18. CCSD(T)'s leaves out 2 cases with a free Cu atom or opposed spins, withheld by a rule made after this check showed that such values can be far off.", "check_of_the_search": "Of 139 random reactions that were searched again, with 2.5 times the effort and other random starts, 0 of 263 species and 2 of 32 saddles came out over 4 kJ/mol lower. The largest fall in a barrier was 41 kJ/mol (13%). The reaction enthalpies moved by a mean of 0.1 kJ/mol (0.04%). That leaves out 1 whose repeat hadn't ended.", "products_less_reactants": {"enthalpy_at_298_K_kJ_per_mol": {"ωB97M-V": 84.3, "PBE0-D3(BJ)": 88.7, "r²SCAN-D4": 88.3, "ωB97M(2)": 84.1, "CCSD(T)": 82.3}, "agreement": "The 5 values agree on its sign. They span 6 kJ/mol, or 8% of ωB97M-V's.", "its_parts_kJ_per_mol": {"ωB97M-V electronic energy": 94.5, "spin–orbit shift": 0.0, "PBE0-D3(BJ) zero-point energy": -14.7, "heating to 298 K": 4.6}, "PBE0-D3(BJ)_entropy_at_298_K_J_per_mol_K": 146, "ωB97M-V_Gibbs_energy_at_1_bar_kJ_per_mol": {"298 K": 41, "500 K": 11, "700 K": -18}, "D3(BJ)_dispersion's_part_of_PBE0's_value_kJ_per_mol": 4.6}, "the_broken_bond_in_PBE0-D3(BJ)": {"ligand": "NH3", "distances_Å": {"B–N": 1.67}, "bond_order": 0.59, "relaxed_force_constant_N_per_m": 146, "ligand's_intrinsic_charge_e": 0.41, "ligand's_Bader_charge_e": 0.12, "electronic_energy_to_part_the_unrelaxed_fragments_kJ_per_mol": 198, "their_relaxation_afterwards_kJ_per_mol": {"the rest": -99, "the ligand": -1}}, "ceilings_on_the_rate": {"method": "A rough ceiling, as no path was searched: the equilibrium constant, times the rate at which the two products would rejoin if every collision of hard spheres 5 Å across did so, and at most kT/h. A barrier to rejoining, a change of spin or the need to line up makes the real rate lower, perhaps by powers of ten. It's the forward rate alone, in the high-pressure limit, so a small molecule at a reactor's pressure can be far slower, and a surface far faster. The rates aren't checked against measurements, and an error of 10 kJ/mol changes one 8-fold at 300 °C. The methods share their entropies, whose error can be tenfold too, and isn't in the spread.", "200 °C": {"log10_of_the_rate_per_s": {"ωB97M-V": 8.4, "PBE0-D3(BJ)": 7.9, "r²SCAN-D4": 7.9, "ωB97M(2)": 8.4, "CCSD(T)": 8.6}, "spread_across_methods_in_powers_of_ten": 0.7, "in_ωB97M-V": {"set_by": "the products' parting", "ΔH_kJ_per_mol": 83, "log10_of_the_prefactor_of_exp(−ΔH/RT)_per_s": 17.6}}, "300 °C": {"log10_of_the_rate_per_s": {"ωB97M-V": 9.9, "PBE0-D3(BJ)": 9.5, "r²SCAN-D4": 9.6, "ωB97M(2)": 9.9, "CCSD(T)": 10.1}, "spread_across_methods_in_powers_of_ten": 0.6, "in_ωB97M-V": {"set_by": "the products' parting", "ΔH_kJ_per_mol": 82, "log10_of_the_prefactor_of_exp(−ΔH/RT)_per_s": 17.4}}, "400 °C": {"log10_of_the_rate_per_s": {"ωB97M-V": 11.0, "PBE0-D3(BJ)": 10.7, "r²SCAN-D4": 10.7, "ωB97M(2)": 11.0, "CCSD(T)": 11.2}, "spread_across_methods_in_powers_of_ten": 0.5, "in_ωB97M-V": {"set_by": "the products' parting", "ΔH_kJ_per_mol": 81, "log10_of_the_prefactor_of_exp(−ΔH/RT)_per_s": 17.3}}}, "species": [{"species": "BF3(NH3)", "name": "amminetrifluoroboron", "formula": "H3BF3N", "spin": "singlet", "starts_relaxed": {"by the learned potential": 32, "by DFT, until clearly higher": 3}, "in_PBE0-D3(BJ)": {"bonds_to_the_centre": [{"ligand": "F", "count": 3, "distances_Å": {"B–F": 1.369}, "bond_order": 0.83, "relaxed_force_constant_N_per_m": 495, "ligand's_intrinsic_charge_e": -0.44}, {"ligand": "NH3", "count": 1, "distances_Å": {"B–N": 1.67}, "bond_order": 0.59, "relaxed_force_constant_N_per_m": 146, "ligand's_intrinsic_charge_e": 0.41}], "angles_degrees": {"F–B–F": [114], "F–B–N": [104]}, "centre's_charge_e": {"intrinsic": 0.9, "Bader": 2.45}, "dipole_moment_D": 6.1, "highest_filled_level_eV": -10.26, "orbital_gap_eV": 9.3, "zero_point_energy_kJ_per_mol": 138.2, "entropy_at_298_K_J_per_mol_K": 301, "strongest_harmonic_infrared_bands_[cm⁻¹,km/mol]": [[687, 99], [905, 269], [1256, 777], [1323, 208], [3615, 107]], "atoms_Å": "B 0.000 0.000 0.000; F 0.161 -1.322 0.318; F -1.248 0.317 -0.465; F 0.484 0.866 0.943; N 0.999 0.229 -1.319; H 0.948 1.192 -1.632; H 1.959 0.017 -1.070; H 0.717 -0.378 -2.080"}}, {"species": "BF3", "name": "boron trifluoride", "formula": "BF3", "spin": "singlet", "starts_relaxed": {"by the learned potential": 16, "by DFT, until clearly higher": 3}, "in_PBE0-D3(BJ)": {"bonds_to_the_centre": [{"ligand": "F", "count": 3, "distances_Å": {"B–F": 1.311}, "bond_order": 0.97, "relaxed_force_constant_N_per_m": 722, "ligand's_intrinsic_charge_e": -0.36}], "angles_degrees": {"F–B–F": [120]}, "centre's_charge_e": {"intrinsic": 1.07, "Bader": 2.48}, "dipole_moment_D": 0.0, "highest_filled_level_eV": -12.24, "orbital_gap_eV": 11.96, "zero_point_energy_kJ_per_mol": 32.9, "entropy_at_298_K_J_per_mol_K": 255, "strongest_harmonic_infrared_bands_[cm⁻¹,km/mol]": [[474, 25], [690, 97], [1481, 890]], "atoms_Å": "B 0.000 0.000 0.000; F -0.401 -1.175 -0.421; F -0.479 1.091 -0.547; F 0.880 0.084 0.968"}}, {"species": "NH3", "name": "ammonia", "formula": "H3N", "smiles": "N", "spin": "singlet"}], "run_times": ["search over shapes, conformers and spins, with the learned potential OrbMol-v2, 3 runs (4 to 8 atoms): 10 to 29 s each on 4 vCPUs (AMD EPYC).", "PBE0-D3(BJ) relaxations and vibrations, in the DFT code, 3 runs (4 to 8 atoms): 7 to 88 s each on 4 vCPUs (AMD EPYC).", "single points in four functionals, with PBE0's charges and bond orders, in the DFT code, 3 runs (4 to 8 atoms): 11 to 46 s each on 4 vCPUs (AMD EPYC).", "CCSD(T) in a triple-zeta basis, and MP2 in a quadruple-zeta one, in the DFT code (8 atoms): 29 s on 8 vCPUs (AMD EPYC).", "CCSD(T) in a triple-zeta basis, and MP2 in a quadruple-zeta one, in the DFT code, 2 runs (4 atoms): 3 to 6 s each on 4 vCPUs (AMD EPYC).", "PBE0-D3(BJ) single points of the two unrelaxed fragments, in the DFT code (4 atoms): 7 s on 4 vCPUs (AMD EPYC)."]}